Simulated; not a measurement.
{"formula": "Zr5Si3", "space_group": "P6_3/mcm", "property": "electric field gradients and quadrupole couplings", "method": {"name": "r²SCAN", "program": "dft", "known_error": "In our tests on 74 crystals, 83 quadrupole couplings of various elements lay typically 10% from the measured ones, and within 25% four times in five, though small ones can be far off."}, "notes": ["The gradients are for atoms at rest. Vzz is the tensor's principal value of largest size. A coupling is the size of eQVzz/h, for the isotope's tabulated quadrupole moment Q (Stone, IAEA, INDC(NDS)-0833, 2021). A site's number counts its element's sites in the structure's order."], "caution": "Some of these results are doubtful; see the notes after them.", "structure": {"cell": {"a": 7.997, "c": 5.573}, "sites": [["Zr", "4d", "1/3", "2/3", 0], ["Zr", "6g", 0.2543, 0, 0.25], ["Si", "6g", 0.6112, 0, 0.25]], "relaxed_in": "r²SCAN", "starting_structure": "a measured one from the Crystallography Open Database"}, "values": {"sites": {"Zr1": {"Vzz_1e21_V_per_m2": 4.54, "asymmetry": 0.0, "Vzz_axis": "along c (towards a neighbouring Zr)", "isotope": "91Zr", "quadrupole_coupling_size_MHz": 19.3, "highest_NQR_line_MHz": 5.8}, "Zr2": {"Vzz_1e21_V_per_m2": -7.6, "asymmetry": 0.23, "Vzz_axis": "at right angles to c (towards a neighbouring Si)", "isotope": "91Zr", "quadrupole_coupling_size_MHz": 32.3, "highest_NQR_line_MHz": 9.6}, "Si": {"Vzz_1e21_V_per_m2": 2.97, "asymmetry": 0.65}}}, "ground_state": {"method": "r²SCAN", "program": "dft", "energy_above_hull_meV_per_atom": 22, "magnetic_order": "none"}, "notes_on_the_results": {"notes": ["At Si, a coarser mesh of k-points may change the gradient by up to a quarter, or by 0.04 × 10²¹ V/m² where it is small."]}, "run_times": {"this_property": ["r²SCAN single point with electric field gradients, 2 runs (16 atoms): 8 s (441 k-points) and 13 s (768 k-points) on 16 vCPUs (AMD EPYC)."]}}